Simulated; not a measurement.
{"formula": "Au2S", "space_group": "P4/nmm", "property": "Bader charges", "method": {"name": "r²SCAN+rVV10, with Bader's analysis of the density", "program": "our DFT code", "known_error": "In our tests on over 100 crystals, our DFT code's and VASP's mean charges of an element differed by 0.01 e in the median, and by about 0.3 e at most, in perchlorates, where our DFT code's match a calculation with all the electrons."}, "notes": ["A Bader charge is not an oxidation state: in a salt it's usually smaller, and in an alloy it also counts how the atoms share the space.", "Our own script averages the atoms' charges, and gives any maximum of the density on a bond between two like atoms of a non-metal or metalloid to those atoms.", "Electrons between the atoms, as in an electride, count as an atom's unless the density has a maximum there.", "The values leave out spin–orbit coupling."], "caution": "The crystal's structure or ground state is in some doubt; see the notes after the results.", "structure": {"origin_choice": 2, "cell": {"a": 5.739, "c": 4.095}, "sites": [["Au", "4d", 0, 0, 0], ["S", "2c", 0.25, 0.25, 0.3104]], "relaxed_in": "r²SCAN+rVV10", "starting_structure": "a guess, made by putting other elements into another crystal's structure, and relaxing or resizing it with learned potentials"}, "values": {"mean_charges_e": {"Au": 0.17, "S": -0.33}, "mean_basin_volumes_Å3": {"Au": 23.6, "S": 20.1}}, "ground_state": {"method": "r²SCAN+rVV10", "program": "our DFT code", "energy_above_hull_meV_per_atom": 124, "magnetic_order": "none"}, "notes_on_the_results": {"notes": ["The remaining notes are on the crystal's structure and ground state.", "The crystal's relaxation moved far from the starting structure.", "The crystal's relaxation began in space group P2_1/m with 6 atoms in the primitive cell, and ended within 0.03 Å of the higher symmetry of space group P4/nmm.", "Another structure of this formula, a measured one (COD 1510461) in space group Pn-3m, lies 97 meV per atom below the crystal.", "The ground state's bands, in r²SCAN+rVV10, touch or overlap only slightly, and that functional can close a real gap."]}, "run_times": {"this_property": ["Our DFT code, r²SCAN+rVV10 single point with Bader charges (6 atoms, 648 k-points): 13 s on 16 vCPUs (Intel Xeon)."]}}